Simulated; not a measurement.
{"material": "amorphous Hf₀.₅Zr₀.₅O₁.₄₅N₀.₃₆ on Si", "family": "amorphous insulators on silicon, germanium and other cubic channels", "design": {"channel": "Si", "host": "Zr", "guest": "Hf", "share": 0.5, "nitrogen": 0.2}, "what": "one periodic stack of amorphous Hf₀.₅Zr₀.₅O₁.₄₅N₀.₃₆ and Si(001), with two interfaces", "formula": "Hf20Zr20N18O69Si88", "method": "A stack is periodic, with two abrupt interfaces on Si(001), and has no native oxide, interlayer, hydrogen or fixed charge. The insulator has just enough extra anions to take the electrons of the faces' cut bonds. The insulator was melted and quenched between the faces by the learned potential PET-MAD, with every mass set to 25 u, under restraints that keep the channel whole, its back bonds free of anions, the anions apart and the film unpolarised. Then r²SCAN relaxed it for up to about eight steps at one k-point, with the channel's inner planes held, and lined up the two sides by the potentials at their atoms. The insulator's edges are medians over 6 cells of the glass alone, which PET-MAD quenched and r²SCAN relaxed. They are from PBE0 with 1/ε∞ of exact exchange, in one snapshot of PET-MAD's zero-point and 300 K vibrations. The channel's edges are HSE06's at r²SCAN's lattice, with the valence edge raised as spin–orbit coupling raises r²SCAN's. The code is our DFT code, but for the channel's lattice and spin–orbit shift and the glass's ε∞, which are VASP's.", "check_against_measurements": {"summary": "This method failed its check, against internal photoemission from one group on 12 channels and photoemission from seven groups on silicon. Between channels, a change in the insulator's conduction edge over the channel's valence edge was 0.68 eV off (root mean square), where 0.5 was allowed and predicting no change gives 0.70. A change of insulator was 0.69 eV off for electrons, against 0.64, and 0.87 for holes, against 0.92. Without silica, both were about twice as far off as predicting no change. Against internal photoemission, the conduction edges of insulators other than silica lay 0.5 eV too low on silicon, on average, and 0.5 eV too high on germanium. Barriers for holes were 0.7 eV too high on average, and Al₂O₃'s and HfO₂'s on silicon 0.9 to 2.3 eV too high. Nine of the alloy channels weren't compared, SiGe among them. The channel's gap, which the barrier for electrons subtracts, is unchecked, as are the density, the permittivity and the bonds.", "properties": {}}, "caveats": ["The potential feels no long-range field, and it sets where the ions near the interface end up, and so the interface's dipole. Melting eight pairs again in r²SCAN moved their mean barriers by up to 0.7 eV, and the standard errors leave that out.", "A stack has a gap if r²SCAN gives it over 0.3 eV at its one k-point. The others are averaged in, and the mean is unsound if they are the majority.", "By our own rule, a cell is partly crystallised if its cations' strongest Bragg peak is over half a perfect crystal's. Glassy ones have 0.15 to 0.4 of it, and some lie between.", "The hybrid's gaps of these glasses can miss those of real films by about 2 eV either way. Silica's is 9.9 eV against a measured 8.9 (Afanas'ev and Stesmans, 2000)."], "against_photoemission": "This very pair wasn't compared. In the check's Al₂Hf₂O₇ on Si, the insulator's conduction edge over the channel's valence edge is 0.76 eV below one group's measured value, and the barrier for holes is 1.77 eV above one group's measured value. In the check's HfO₂ on Si, the insulator's conduction edge over the channel's valence edge is 0.65 eV below the median of 3 series of measurements (whose values span 0.1 eV), and the barrier for holes is 1.12 eV above the median of 6 series of measurements (whose values span 0.6 eV). In the check's Hf₀.₇Si₀.₃O₂ on Si, the insulator's conduction edge over the channel's valence edge is 0.37 eV below the median of 2 series of measurements (whose values span 0.5 eV), and the barrier for holes is 1.20 eV above the median of 2 series of measurements (whose values span 0.6 eV). In the check's Hf₀.₉Si₀.₁O₂ on Si, the insulator's conduction edge over the channel's valence edge is 0.25 eV below one group's measured value, and the barrier for holes is 0.63 eV above one group's measured value. In the check's ZrO₂ on Si, the insulator's conduction edge over the channel's valence edge is 0.57 eV below the median of 3 series of measurements (whose values span 1.0 eV), and the barrier for holes is 0.30 eV above the median of 3 series of measurements (whose values span 0.6 eV). Nitrogen moves the valence edge, and this design may miss by another amount.", "this_stack": {"electron_barrier_ev": 0.949, "hole_barrier_ev": 2.247, "r2scan_gap_at_one_k_point_ev": 1.231}, "mean_of_all_stacks": {"electron_barrier_ev": 1.124, "hole_barrier_ev": 2.072, "percent_with_a_gap": 80.0}, "partly_crystallised": false, "strongest_bragg_peak_of_the_cations": 0.328, "mean_atom_of_the_channel_faces": {"bonds_to_insulator_anions": 2.0, "bonds_to_insulator_cations": 0.0, "bonds_along_the_face": 0.0, "share_with_under_four_bonds": 0.0}, "largest_force_left_ev_angstrom": 0.059, "quench_ps": 14.1, "structure_from_learned_potential": {"lattice_angstrom": [[10.88, 0.0, 0.0], [0.0, 10.88, 0.0], [0.0, 0.0, 29.704]], "sites_fractional": [["Si", 0.9804, 0.9677, 0.4566], ["Si", 0.2743, 0.2814, 0.4521], ["Si", 0.0376, 0.5158, 0.4649], ["Si", 0.2345, 0.738, 0.4555], ["Si", 0.5187, 0.037, 0.4597], ["Si", 0.7324, 0.234, 0.4568], ["Si", 0.4795, 0.4766, 0.4561], ["Si", 0.7616, 0.7665, 0.4665], ["Si", 0.1239, 0.3807, 0.4107], ["Si", 0.3809, 0.1331, 0.4097], ["Si", 0.1238, 0.8725, 0.4096], ["Si", 0.3796, 0.6277, 0.4125], ["Si", 0.6211, 0.3706, 0.4105], ["Si", 0.8763, 0.1215, 0.414], ["Si", 0.6227, 0.8768, 0.418], ["Si", 0.8734, 0.6182, 0.421], ["Si", 0.9985, 0.2494, 0.3675], ["Si", 0.2511, 0.0022, 0.3668], ["Si", 0.994, 0.7429, 0.368], ["Si", 0.2524, 0.504, 0.366], ["Si", 0.5022, 0.2511, 0.3631], ["Si", 0.7484, 0.9979, 0.3681], ["Si", 0.503, 0.7544, 0.3681], ["Si", 0.7517, 0.501, 0.3691], ["Si", 0.125, 0.125, 0.3205], ["Si", 0.375, 0.375, 0.3205], ["Si", 0.125, 0.625, 0.3205], ["Si", 0.375, 0.875, 0.3205], ["Si", 0.625, 0.125, 0.3205], ["Si", 0.875, 0.375, 0.3205], ["Si", 0.625, 0.625, 0.3205], ["Si", 0.875, 0.875, 0.3205], ["Si", 0.0, 0.0, 0.2747], ["Si", 0.25, 0.25, 0.2747], ["Si", 0.0, 0.5, 0.2747], ["Si", 0.25, 0.75, 0.2747], ["Si", 0.5, 0.0, 0.2747], ["Si", 0.75, 0.25, 0.2747], ["Si", 0.5, 0.5, 0.2747], ["Si", 0.75, 0.75, 0.2747], ["Si", 0.125, 0.375, 0.2289], ["Si", 0.375, 0.125, 0.2289], ["Si", 0.125, 0.875, 0.2289], ["Si", 0.375, 0.625, 0.2289], ["Si", 0.625, 0.375, 0.2289], ["Si", 0.875, 0.125, 0.2289], ["Si", 0.625, 0.875, 0.2289], ["Si", 0.875, 0.625, 0.2289], ["Si", 0.0, 0.25, 0.1831], ["Si", 0.25, 0.0, 0.1831], ["Si", 0.0, 0.75, 0.1831], ["Si", 0.25, 0.5, 0.1831], ["Si", 0.5, 0.25, 0.1831], ["Si", 0.75, 0.0, 0.1831], ["Si", 0.5, 0.75, 0.1831], ["Si", 0.75, 0.5, 0.1831], ["Si", 0.125, 0.125, 0.1374], ["Si", 0.375, 0.375, 0.1374], ["Si", 0.125, 0.625, 0.1374], ["Si", 0.375, 0.875, 0.1374], ["Si", 0.625, 0.125, 0.1374], ["Si", 0.875, 0.375, 0.1374], ["Si", 0.625, 0.625, 0.1374], ["Si", 0.875, 0.875, 0.1374], ["Si", 0.0011, 0.9975, 0.0865], ["Si", 0.2543, 0.2501, 0.0926], ["Si", 0.9984, 0.4969, 0.0922], ["Si", 0.2462, 0.7568, 0.09], ["Si", 0.4938, 0.0048, 0.0915], ["Si", 0.7544, 0.2492, 0.0883], ["Si", 0.4977, 0.4981, 0.0897], ["Si", 0.749, 0.751, 0.0924], ["Si", 0.124, 0.3675, 0.0487], ["Si", 0.3817, 0.1393, 0.0432], ["Si", 0.1276, 0.8728, 0.0366], ["Si", 0.3668, 0.6263, 0.0461], ["Si", 0.6255, 0.3744, 0.042], ["Si", 0.8779, 0.1249, 0.0383], ["Si", 0.6152, 0.8723, 0.0489], ["Si", 0.8741, 0.6247, 0.0478], ["Si", 0.032, 0.238, 0.9939], ["Si", 0.2408, 0.0372, 0.9971], ["Si", 0.0111, 0.7101, 0.9946], ["Si", 0.2175, 0.5173, 0.0043], ["Si", 0.5352, 0.2309, 0.9917], ["Si", 0.723, 0.0017, 0.0013], ["Si", 0.5075, 0.7351, 0.0008], ["Si", 0.7324, 0.5226, 0.0], ["O", 0.8304, 0.5206, 0.5652], ["O", 0.591, 0.6815, 0.5987], ["N", 0.3288, 0.4461, 0.6616], ["O", 0.0784, 0.4658, 0.7085], ["N", 0.6798, 0.3462, 0.8234], ["Hf", 0.6753, 0.8456, 0.5799], ["O", 0.3712, 0.7307, 0.8552], ["O", 0.2174, 0.2123, 0.4968], ["O", 0.9786, 0.1693, 0.5622], ["O", 0.9568, 0.8253, 0.8161], ["O", 0.6257, 0.1096, 0.9844], ["Hf", 0.2253, 0.8439, 0.5637], ["N", 0.0412, 0.46, 0.5202], ["O", 0.8914, 0.2045, 0.6785], ["Hf", 0.6076, 0.7169, 0.7298], ["O", 0.0681, 0.111, 0.7456], ["Zr", 0.9488, 0.9775, 0.5653], ["Hf", 0.7921, 0.6952, 0.8172], ["Zr", 0.3287, 0.1293, 0.5419], ["O", 0.1556, 0.2224, 0.6787], ["Hf", 0.146, 0.4814, 0.6475], ["O", 0.8179, 0.8755, 0.6184], ["O", 0.8805, 0.2817, 0.7751], ["O", 0.4567, 0.7828, 0.9523], ["O", 0.5097, 0.6093, 0.6855], ["O", 0.6029, 0.8905, 0.7041], ["O", 0.9989, 0.6104, 0.64], ["O", 0.4405, 0.0141, 0.5057], ["Hf", 0.4406, 0.1192, 0.8973], ["Zr", 0.8969, 0.24, 0.843], ["O", 0.4374, 0.2393, 0.8459], ["O", 0.2021, 0.9357, 0.7666], ["Zr", 0.4108, 0.6175, 0.6255], ["Hf", 0.0124, 0.9279, 0.764], ["O", 0.3107, 0.0061, 0.8669], ["O", 0.0376, 0.9941, 0.5058], ["Zr", 0.3854, 0.5623, 0.826], ["N", 0.1243, 0.1229, 0.9725], ["O", 0.7613, 0.0104, 0.5517], ["Hf", 0.7625, 0.434, 0.7687], ["O", 0.4871, 0.2018, 0.573], ["O", 0.5729, 0.5248, 0.4952], ["N", 0.4241, 0.4328, 0.7754], ["Zr", 0.9398, 0.6205, 0.7107], ["Zr", 0.2503, 0.0941, 0.7232], ["O", 0.9646, 0.9992, 0.8985], ["O", 0.6746, 0.8192, 0.7885], ["O", 0.735, 0.5948, 0.8702], ["O", 0.0312, 0.3686, 0.6104], ["O", 0.2188, 0.6104, 0.7768], ["Zr", 0.3418, 0.8452, 0.9024], ["Hf", 0.908, 0.3383, 0.5523], ["Hf", 0.5274, 0.2742, 0.7854], ["Hf", 0.4173, 0.3078, 0.6292], ["O", 0.5776, 0.0084, 0.885], ["Zr", 0.5061, 0.005, 0.6671], ["N", 0.9229, 0.7213, 0.9446], ["O", 0.0415, 0.795, 0.5657], ["O", 0.6303, 0.6454, 0.984], ["Hf", 0.2343, 0.2673, 0.8265], ["O", 0.6404, 0.3328, 0.7298], ["N", 0.2124, 0.0259, 0.5783], ["Hf", 0.7447, 0.7025, 0.9275], ["N", 0.6701, 0.1187, 0.6526], ["O", 0.4945, 0.4874, 0.879], ["O", 0.5703, 0.1051, 0.7609], ["Hf", 0.7268, 0.3114, 0.6689], ["O", 0.6279, 0.1355, 0.4762], ["N", 0.8522, 0.9713, 0.7307], ["O", 0.4191, 0.7074, 0.7553], ["O", 0.8716, 0.8694, 0.4708], ["Hf", 0.0795, 0.5225, 0.8154], ["Zr", 0.11, 0.1829, 0.6135], ["Zr", 0.3598, 0.3878, 0.9103], ["N", 0.2601, 0.2859, 0.584], ["O", 0.0814, 0.1661, 0.8485], ["Zr", 0.3621, 0.5304, 0.7235], ["O", 0.2554, 0.6617, 0.6801], ["Zr", 0.2562, 0.431, 0.541], ["O", 0.1853, 0.5725, 0.5845], ["O", 0.9637, 0.41, 0.8625], ["O", 0.2615, 0.2255, 0.899], ["Zr", 0.7083, 0.9955, 0.7738], ["O", 0.3052, 0.4554, 0.9662], ["N", 0.7816, 0.4988, 0.9454], ["O", 0.0555, 0.7776, 0.7259], ["O", 0.3482, 0.7757, 0.6028], ["O", 0.2781, 0.8003, 0.5028], ["N", 0.2509, 0.4501, 0.8533], ["O", 0.662, 0.592, 0.7791], ["O", 0.0387, 0.6324, 0.8704], ["Zr", 0.6576, 0.1438, 0.5828], ["O", 0.3269, 0.0146, 0.9499], ["Zr", 0.0084, 0.2884, 0.7253], ["O", 0.8444, 0.4341, 0.7023], ["Hf", 0.1443, 0.0671, 0.9045], ["O", 0.9999, 0.0239, 0.6302], ["N", 0.7181, 0.7368, 0.5223], ["Zr", 0.0003, 0.6126, 0.573], ["O", 0.7703, 0.2858, 0.5957], ["O", 0.5816, 0.3811, 0.6366], ["N", 0.36, 0.3946, 0.4799], ["O", 0.7921, 0.8197, 0.8758], ["O", 0.3377, 0.9335, 0.6966], ["Hf", 0.256, 0.783, 0.7328], ["Hf", 0.8391, 0.0247, 0.6673], ["O", 0.5449, 0.9616, 0.6014], ["Zr", 0.9729, 0.5041, 0.9251], ["N", 0.9129, 0.5719, 0.7809], ["Hf", 0.6572, 0.5745, 0.5493], ["O", 0.1358, 0.6315, 0.472], ["O", 0.797, 0.2975, 0.5006], ["O", 0.7488, 0.9202, 0.9554], ["O", 0.3227, 0.192, 0.7709], ["N", 0.1015, 0.5901, 0.9758], ["O", 0.3993, 0.1623, 0.6726], ["O", 0.4176, 0.4949, 0.5732], ["N", 0.7788, 0.2194, 0.897], ["O", 0.8078, 0.0608, 0.8258], ["Hf", 0.9902, 0.8128, 0.8862], ["O", 0.1123, 0.3524, 0.7854], ["Zr", 0.6668, 0.3853, 0.8909], ["Zr", 0.7623, 0.0315, 0.8951], ["O", 0.7773, 0.6896, 0.7042], ["O", 0.1584, 0.8637, 0.9098], ["O", 0.0034, 0.3386, 0.9541], ["N", 0.509, 0.2755, 0.9363]]}, "structure_after_r2scan": {"lattice_angstrom": [[10.88, 0.0, 0.0], [0.0, 10.88, 0.0], [0.0, 0.0, 29.704]], "sites_fractional": [["Si", 0.9868, 0.9638, 0.4574], ["Si", 0.2763, 0.2862, 0.4528], ["Si", 0.0386, 0.518, 0.4655], ["Si", 0.2374, 0.7356, 0.4543], ["Si", 0.5183, 0.0377, 0.4603], ["Si", 0.7331, 0.2318, 0.4552], ["Si", 0.4872, 0.4775, 0.455], ["Si", 0.7625, 0.7729, 0.4701], ["Si", 0.1244, 0.3817, 0.4111], ["Si", 0.3783, 0.132, 0.4111], ["Si", 0.1241, 0.868, 0.4088], ["Si", 0.3838, 0.6274, 0.4123], ["Si", 0.6242, 0.3692, 0.4092], ["Si", 0.8806, 0.1191, 0.4149], ["Si", 0.6239, 0.8778, 0.4196], ["Si", 0.8733, 0.6229, 0.4231], ["Si", 0.9997, 0.2493, 0.3674], ["Si", 0.2505, 0.0019, 0.3667], ["Si", 0.9922, 0.7418, 0.3675], ["Si", 0.2534, 0.5044, 0.3659], ["Si", 0.5005, 0.2495, 0.3634], ["Si", 0.7496, 0.9978, 0.3685], ["Si", 0.5051, 0.7557, 0.3679], ["Si", 0.7535, 0.503, 0.3691], ["Si", 0.125, 0.125, 0.3205], ["Si", 0.375, 0.375, 0.3205], ["Si", 0.125, 0.625, 0.3205], ["Si", 0.375, 0.875, 0.3205], ["Si", 0.625, 0.125, 0.3205], ["Si", 0.875, 0.375, 0.3205], ["Si", 0.625, 0.625, 0.3205], ["Si", 0.875, 0.875, 0.3205], ["Si", 0.0, 0.0, 0.2747], ["Si", 0.25, 0.25, 0.2747], ["Si", 0.0, 0.5, 0.2747], ["Si", 0.25, 0.75, 0.2747], ["Si", 0.5, 0.0, 0.2747], ["Si", 0.75, 0.25, 0.2747], ["Si", 0.5, 0.5, 0.2747], ["Si", 0.75, 0.75, 0.2747], ["Si", 0.125, 0.375, 0.2289], ["Si", 0.375, 0.125, 0.2289], ["Si", 0.125, 0.875, 0.2289], ["Si", 0.375, 0.625, 0.2289], ["Si", 0.625, 0.375, 0.2289], ["Si", 0.875, 0.125, 0.2289], ["Si", 0.625, 0.875, 0.2289], ["Si", 0.875, 0.625, 0.2289], ["Si", 0.0, 0.25, 0.1831], ["Si", 0.25, 0.0, 0.1831], ["Si", 0.0, 0.75, 0.1831], ["Si", 0.25, 0.5, 0.1831], ["Si", 0.5, 0.25, 0.1831], ["Si", 0.75, 0.0, 0.1831], ["Si", 0.5, 0.75, 0.1831], ["Si", 0.75, 0.5, 0.1831], ["Si", 0.125, 0.125, 0.1374], ["Si", 0.375, 0.375, 0.1374], ["Si", 0.125, 0.625, 0.1374], ["Si", 0.375, 0.875, 0.1374], ["Si", 0.625, 0.125, 0.1374], ["Si", 0.875, 0.375, 0.1374], ["Si", 0.625, 0.625, 0.1374], ["Si", 0.875, 0.875, 0.1374], ["Si", 0.0016, 0.9974, 0.0867], ["Si", 0.2542, 0.2498, 0.0928], ["Si", 0.9992, 0.496, 0.0923], ["Si", 0.2469, 0.7561, 0.0901], ["Si", 0.4945, 0.0042, 0.0916], ["Si", 0.7545, 0.2482, 0.0888], ["Si", 0.4973, 0.4985, 0.0902], ["Si", 0.7491, 0.7503, 0.0926], ["Si", 0.1242, 0.3657, 0.0486], ["Si", 0.3807, 0.1379, 0.0434], ["Si", 0.1276, 0.8714, 0.0364], ["Si", 0.367, 0.6253, 0.046], ["Si", 0.6242, 0.3732, 0.0429], ["Si", 0.8773, 0.1242, 0.0387], ["Si", 0.6158, 0.8712, 0.049], ["Si", 0.8737, 0.6235, 0.0478], ["Si", 0.0308, 0.2353, 0.9945], ["Si", 0.2403, 0.0354, 0.9975], ["Si", 0.011, 0.7066, 0.9947], ["Si", 0.2182, 0.5145, 0.0047], ["Si", 0.5343, 0.2301, 0.9927], ["Si", 0.7229, 0.0019, 0.002], ["Si", 0.51, 0.7333, 0.0013], ["Si", 0.7325, 0.5195, 0.0008], ["O", 0.8259, 0.5179, 0.5662], ["O", 0.5873, 0.6817, 0.6008], ["N", 0.3318, 0.4538, 0.66], ["O", 0.0993, 0.4643, 0.708], ["N", 0.685, 0.338, 0.8229], ["Hf", 0.6658, 0.8455, 0.5839], ["O", 0.3744, 0.7245, 0.8566], ["O", 0.2165, 0.2343, 0.5008], ["O", 0.9733, 0.1595, 0.5582], ["O", 0.9647, 0.8234, 0.8168], ["O", 0.6237, 0.1084, 0.9855], ["Hf", 0.2211, 0.8522, 0.5594], ["N", 0.0373, 0.4627, 0.5205], ["O", 0.9055, 0.1973, 0.6771], ["Hf", 0.6169, 0.703, 0.7305], ["O", 0.0761, 0.1085, 0.7422], ["Zr", 0.9395, 0.9708, 0.5596], ["Hf", 0.8033, 0.6893, 0.8175], ["Zr", 0.3321, 0.1383, 0.5422], ["O", 0.158, 0.2342, 0.6751], ["Hf", 0.1465, 0.4475, 0.6431], ["O", 0.8107, 0.8703, 0.6204], ["O", 0.8921, 0.2756, 0.7766], ["O", 0.461, 0.7794, 0.9522], ["O", 0.5126, 0.6065, 0.6866], ["O", 0.6158, 0.8798, 0.7076], ["O", 0.0043, 0.59, 0.6405], ["O", 0.444, 0.0187, 0.5079], ["Hf", 0.4447, 0.1201, 0.8971], ["Zr", 0.9009, 0.2303, 0.8437], ["O", 0.4484, 0.2334, 0.8444], ["O", 0.2086, 0.9388, 0.7688], ["Zr", 0.4071, 0.6234, 0.6268], ["Hf", 0.0216, 0.9234, 0.7642], ["O", 0.3144, 0.0077, 0.867], ["O", 0.0559, 0.9854, 0.5057], ["Zr", 0.3986, 0.5603, 0.8244], ["N", 0.1238, 0.1208, 0.9728], ["O", 0.7528, 0.0073, 0.5531], ["Hf", 0.7732, 0.4263, 0.7696], ["O", 0.4874, 0.2078, 0.5745], ["O", 0.5808, 0.5242, 0.4944], ["N", 0.4336, 0.4283, 0.7731], ["Zr", 0.9562, 0.6139, 0.7104], ["Zr", 0.2571, 0.0955, 0.7226], ["O", 0.9664, 0.9982, 0.8975], ["O", 0.6849, 0.8118, 0.7894], ["O", 0.7472, 0.5888, 0.8705], ["O", 0.0195, 0.3512, 0.6077], ["O", 0.2258, 0.6079, 0.7782], ["Zr", 0.35, 0.8463, 0.9017], ["Hf", 0.9047, 0.3347, 0.5505], ["Hf", 0.5327, 0.2696, 0.7819], ["Hf", 0.421, 0.3103, 0.6309], ["O", 0.5727, 0.9963, 0.8873], ["Zr", 0.5232, 0.0171, 0.6793], ["N", 0.9238, 0.7192, 0.9449], ["O", 0.0415, 0.7914, 0.5655], ["O", 0.6328, 0.6428, 0.985], ["Hf", 0.2421, 0.2638, 0.8264], ["O", 0.6549, 0.3268, 0.73], ["N", 0.2211, 0.0331, 0.5789], ["Hf", 0.7466, 0.6976, 0.9274], ["N", 0.6841, 0.1194, 0.6561], ["O", 0.5017, 0.4849, 0.8784], ["O", 0.5703, 0.0959, 0.7502], ["Hf", 0.7408, 0.3073, 0.6681], ["O", 0.6278, 0.1363, 0.4753], ["N", 0.8613, 0.9663, 0.7307], ["O", 0.4305, 0.6984, 0.7607], ["O", 0.8735, 0.877, 0.4794], ["Hf", 0.0883, 0.5178, 0.8168], ["Zr", 0.1041, 0.1722, 0.6109], ["Zr", 0.3636, 0.39, 0.9106], ["N", 0.257, 0.2945, 0.5873], ["O", 0.0873, 0.1629, 0.8483], ["Zr", 0.355, 0.5281, 0.7232], ["O", 0.2807, 0.6818, 0.6831], ["Zr", 0.2616, 0.4308, 0.54], ["O", 0.1825, 0.5584, 0.586], ["O", 0.9682, 0.4014, 0.863], ["O", 0.2683, 0.2255, 0.8987], ["Zr", 0.7113, 0.9847, 0.7702], ["O", 0.3073, 0.4559, 0.9662], ["N", 0.7817, 0.495, 0.9461], ["O", 0.0674, 0.7744, 0.7274], ["O", 0.3374, 0.7731, 0.5978], ["O", 0.2827, 0.8055, 0.4998], ["N", 0.26, 0.4462, 0.8523], ["O", 0.6727, 0.5841, 0.781], ["O", 0.0393, 0.6285, 0.8705], ["Zr", 0.6533, 0.1387, 0.5858], ["O", 0.3247, 0.012, 0.9503], ["Zr", 0.0169, 0.2893, 0.7254], ["O", 0.8645, 0.4222, 0.704], ["Hf", 0.1481, 0.0648, 0.9048], ["O", 1.0, 0.0119, 0.6249], ["N", 0.7128, 0.7395, 0.5248], ["Zr", 0.9993, 0.608, 0.5738], ["O", 0.77, 0.2799, 0.5952], ["O", 0.5882, 0.3738, 0.6393], ["N", 0.3679, 0.3964, 0.4787], ["O", 0.7953, 0.815, 0.8762], ["O", 0.3534, 0.9377, 0.7021], ["Hf", 0.2721, 0.785, 0.7377], ["Hf", 0.8487, 0.0192, 0.6668], ["O", 0.5492, 0.97, 0.6097], ["Zr", 0.9727, 0.5001, 0.9255], ["N", 0.9247, 0.5654, 0.781], ["Hf", 0.6527, 0.5744, 0.5506], ["O", 0.1424, 0.629, 0.4734], ["O", 0.7958, 0.2983, 0.4987], ["O", 0.7517, 0.9221, 0.9559], ["O", 0.3308, 0.1897, 0.7707], ["N", 0.1002, 0.5855, 0.9768], ["O", 0.4035, 0.1687, 0.6752], ["O", 0.4224, 0.4991, 0.5729], ["N", 0.777, 0.2115, 0.8972], ["O", 0.7996, 0.0557, 0.8248], ["Hf", 0.9948, 0.8112, 0.887], ["O", 0.1212, 0.3486, 0.7854], ["Zr", 0.6705, 0.3773, 0.8909], ["Zr", 0.7592, 0.0225, 0.8942], ["O", 0.7884, 0.6736, 0.7057], ["O", 0.1635, 0.8627, 0.9082], ["O", 0.0012, 0.3345, 0.9543], ["N", 0.5113, 0.2755, 0.9369]]}, "definitions": "The barrier for holes is the channel's valence edge less the insulator's, and that for electrons is the insulator's conduction edge less the channel's. By our own rule, the glass's valence edge passes over one filled level for every 20 anions, which in oxides usually puts it 0.2 to 0.7 eV under the highest, and with nitrogen can put it further. Its conduction edge passes over up to as many empty levels that are spread over fewer than ten atoms.", "run_times": ["r²SCAN and HSE06 on the channel's crystal in our DFT code (8 atoms): 26 s on 16 vCPUs (Intel Xeon).", "melt, quench and vibrations of the glass with PET-MAD, 6 runs (101 atoms): 2,020 to 2,096 s each on 4 vCPUs (AMD EPYC).", "r²SCAN relaxation of the glass in our DFT code, 6 runs (101 atoms): 279 to 682 s each on 16 vCPUs (AMD EPYC, Intel Xeon).", "levels of the glass in our DFT code, once with HSE06 and twice with dielectric-dependent PBE0, 6 runs (101 atoms): 320 to 596 s each on 16 vCPUs (AMD EPYC, Intel Xeon).", "melt and quench of the insulator on the channel with PET-MAD, 10 runs (215 atoms): 489 to 1,120 s each on 16 vCPUs (AMD EPYC, Intel Xeon).", "r²SCAN relaxation of the stack in our DFT code, 10 runs (215 atoms): 120 to 419 s each on 16 vCPUs (AMD EPYC)."]}